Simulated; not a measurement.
{"formula": "AgMn4Se8", "space_group": "F-43m", "property": "magnetocrystalline anisotropy and orbital moments", "method": {"name": "r²SCAN with spin–orbit coupling, by second variation with a local stand-in for r²SCAN's exchange–correlation kernel in the spins' response", "program": "dft", "known_error": "We haven't tested its orbital moments against measurements."}, "notes": ["Orbital moments are means over a site's atoms, within atomic spheres, in second variation, and positive where parallel to the atom's spin.", "The finest k-mesh has 125 points, with 162 empty bands and a smearing of 0.1 eV.", "An element's sites are numbered as they come in the structure.", "The remaining notes are on the crystal's structure and ground state.", "Without a U, r²SCAN can turn an insulating sulfide or selenide with moments into a metal, as r²SCAN did GaV₄S₈ in our tests, though most such metals had no gap in HSE06 either.", "r²SCAN can give a metal moments that are too large, or that the real one lacks, and can choose the wrong order."], "values": {"anisotropy_constant_MJ_per_m3": null, "spin_magnetisation_T": 0.52, "orbital_moments_μB": {"spins along a": {"Ag": 0.005, "Mn": 0.02, "Se1": 0.011, "Se2": 0.014}}}, "structure": {"cell": {"a": 10.523}, "sites": [["Ag", "4a", 0, 0, 0], ["Mn", "16e", 0.3791, 0.3791, 0.3791], ["Se", "16e", 0.1388, 0.1388, 0.1388], ["Se", "16e", 0.6177, 0.6177, 0.6177]], "relaxed_in": "r²SCAN", "starting_structure": "a calculated one from the Alexandria database"}, "ground_state": {"method": "r²SCAN", "program": "dft", "energy_above_hull_meV_per_atom": 14, "magnetic_order": "ferromagnetic"}, "notes_on_the_results": {"notes": ["Spin–orbit coupling is added to the collinear state by second variation. In r²SCAN the spin moments within atomic spheres are Ag −0.08, Mn 3.55, Se1 −0.17, Se2 −0.19 μB.", "The crystal and its order are cubic, so to second order in the coupling no direction is favoured. The fourth-order constant that is left isn't calculated. In a metal it is usually some hundredths of a MJ/m³, but can be much more where an atom has a large orbital moment."]}, "run_times": {"this_property": ["r²SCAN single point with force-theorem magnetic anisotropy (13 atoms, 5×5×5 k-mesh, spin-polarised): 2.3 min on 4 vCPUs (Intel Xeon)."]}}